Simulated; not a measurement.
{"formula": "HgGeSe", "space_group": "P2_1/m", "property": "surface energy and work function", "of": {"face": "(0 0 1)", "terminations": ["Hg, with Hg at 0.46 Å beneath it as cut", "GeSe, with GeSe at 2.64 Å beneath it as cut"]}, "method": {"name": "r²SCAN+rVV10 on a slab", "program": "dft", "known_error": "In our r²SCAN tests, work functions were 0.2 eV too low on average and up to 0.7 (37 faces of 16 crystals), and five elements' mean surface energies within 21% of measurement; compounds' are untested."}, "notes": ["The surface stress is rough: in our test on one face of a metal, it went from 0.8 to 1.9 N/m with the mesh and the thickness.", "The cut breaks 6.1 Hg–Ge (2.89 Å) bonds per nm², besides 6.1 Hg–Se (3.33 Å) contacts, for the two new faces together.", "The slab's two sides differ, so its energy and stress are their means, and any pair of numbers is in the order of the terminations.", "The slab is bare and stoichiometric. A learned potential (PET-OMat) chose its cut and starting positions, from which r²SCAN+rVV10 relaxed it, with its middle held. A reconstruction may have been missed, and no other thickness was tried.", "The values leave out spin–orbit coupling."], "caution": "Some of these results are doubtful; see the notes after them.", "values": {"mean_surface_energy_J_per_m2": 0.33, "work_function_eV": [4.14, 4.26], "mean_tensile_surface_stress_averaged_over_directions_N_per_m": -0.1, "outer_atoms_move_out_from_slab_middle_A": [{"Hg": 0.11}, {"Ge": -0.04, "Se": -0.02}]}, "structure": {"cell": {"a": 4.224, "b": 3.904, "c": 8.849, "beta": 89.88}, "sites": [["Hg", "2e", 0.2521, 0.25, 0.474], ["Ge", "2e", 0.1779, 0.25, 0.1488], ["Se", "2e", 0.232, 0.25, 0.8503]], "relaxed_in": "r²SCAN+rVV10", "starting_structure": "a calculated one from the Alexandria database", "slab": {"atoms": 12, "thickness_A": 17.7, "surface_cell": {"a": 3.9, "b": 4.22, "gamma": 90.0}}}, "ground_state": {"method": "r²SCAN+rVV10", "program": "dft", "energy_above_hull_meV_per_atom": 70, "magnetic_order": "none"}, "notes_on_the_results": {"notes": ["The atoms of so soft a crystal can stay where the learned potential left them, with forces under the limit, so the outer atoms' moves are unsure.", "Another cut of this face gives 0.42 J/m², as the mean of its two sides.", "Another cut of this face, which the learned potential puts about as low or lower, wasn't calculated to the end or failed a check.", "The remaining notes are on the crystal's structure and ground state.", "The crystal's relaxation moved far from the starting structure."]}, "run_times": {"this_property": ["The learned potential PET-OMat, first guess at the structure, which DFT may not use (6 atoms): 8 s on 4 vCPUs (Intel Xeon).", "The learned potential PET-OMat, screening and relaxations of candidate slabs, 3 runs (at most 112 atoms): from 42 s (1 face) to 2.7 min (14 faces) on 16 vCPUs, summing to 4.4 min.", "r²SCAN+rVV10 relaxation in a fixed cell (12 atoms, 90 k-points, cell with vacuum, 5 steps): 1.9 min on 4 vCPUs (Intel Xeon 6975P-C).", "r²SCAN+rVV10 relaxation in a fixed cell (24 atoms, 50 k-points, cell with vacuum, 17 steps): 8.2 min on 16 vCPUs (AMD EPYC).", "r²SCAN+rVV10 single point, 3 runs: from 37 s (6 atoms, 1,456 k-points) to 2.0 min (12 atoms, 182 k-points, cell with vacuum) on 4 vCPUs, summing to 3.5 min.", "r²SCAN+rVV10 single point (24 atoms, 98 k-points, cell with vacuum): 69 s on 16 vCPUs (AMD EPYC).", "r²SCAN+rVV10 single point (12 atoms, 784 k-points): 4 s on one H100 GPU.", "r²SCAN+rVV10 relaxation in a fixed cell, 3 runs (cell with vacuum): from 37 s (12 atoms, 90 k-points, 8 steps) to 85 s (24 atoms, 50 k-points, 15 steps) on 16 vCPUs, summing to 3.2 min.", "r²SCAN+rVV10 single point, 4 runs: from 15 s (6 atoms, 1,428 k-points) to 78 s (30 atoms, 84 k-points, cell with vacuum) on 16 vCPUs (Intel Xeon), summing to 2.8 min.", "Together these used 5.6 vCPU-hours and 4 s of an H100.", "These runs were for 5 cuts of its faces together."]}}